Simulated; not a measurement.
{"formula": "V4CP2", "space_group": "P-62m", "property": "phonon-limited electrical resistivity", "method": {"name": "An attempt at harmonic phonons and their coupling to the electrons by linear response in r²SCAN, without spin–orbit coupling, and then at the Boltzmann equation, whose result our own script scales to the converged plasma energy", "program": "dft", "known_error": "In our tests it gave 0.35 to 1.6 times the measured resistivities of 37 compounds, and typically 0.85 times."}, "notes": ["The DFT code relaxed the crystal again in r²SCAN, where its volume is the same. Linear response gave its harmonic phonons and their coupling to the electrons, on a mesh that stands for a supercell 13 Å wide. The electrons' smearing of 0.4 eV, with which the phonons were calculated, can hide a weak charge-density wave. For the sums over the Fermi surface, the phonons and their coupling were interpolated onto a much denser mesh."], "caution": "Some of these results are doubtful; see the notes after them.", "structure": {"cell": {"a": 9.488, "c": 3.15}, "sites": [["V", "3f", 0.186, 0, 0], ["V", "3f", 0.4665, 0, 0], ["V", "6k", 0.2077, 0.7559, 0.5], ["C", "3g", 0.3304, 0, 0.5], ["P", "1b", 0, 0, 0.5], ["P", "2c", "1/3", "2/3", 0], ["P", "3f", 0.7175, 0, 0]], "relaxed_in": "r²SCAN", "starting_structure": "a calculated one from the Materials Project"}, "values": {"resistivity_300K_microohm_cm": null}, "ground_state": {"method": "r²SCAN", "program": "dft", "energy_above_hull_meV_per_atom": 0, "magnetic_order": "ferromagnetic", "kind_of_order_is_decided_in_this_method": false}, "notes_on_the_results": {"notes": ["No value is given. The ground state has moments, which a run in PBEsol didn't keep, and this calculation is of the crystal without them.", "The run's numbers follow all the same. They may be far off.", "By the Boltzmann equation, phonons give a perfect crystal 124 μΩ cm at 300 K, as the inverse of its mean conductivity. It is 166 in the plane of a and b, and 81.7 along c.", "Carriers, in r²SCAN: a plasma energy of 2.42 eV, 0.87 states per eV per atom at the Fermi level, and a root mean square speed of 0.17 × 10⁶ m/s. The plasma energy is a root mean square over directions. It is 2.10 in the plane of a and b, and 2.94 along c. The density of states is averaged over much less than 0.1 eV, and a mean over that range differs from it.", "Scattering: λ = 0.81, and λ_tr = 0.82 with each collision counted by how much it turns the current. Half of λ_tr comes from phonons under 26.6 meV. The lifetime, by Drude's formula, is 6.78 fs.", "In μΩ cm, the resistivity is 1207 λ_tr over the square of the plasma energy in eV, times 0.87 for how fully 300 K excites the phonons, and times 0.84 for the rest: the current favours the states that scatter least, and the bands change within kT of the Fermi level. With only the temperature and the phonons' excitation changed, as in Ziman's formula, it rises by 0.417% per K at 300 K, and falls to 11.6 μΩ cm at 77 K, where that formula errs high. Half of the resistivity at 77 K comes from phonons under 20.2 meV.", "The mean free path, weighted by the current, is 1.69 nm. That is so short that a real crystal's resistivity would begin to saturate, below this value. A square wire 8 nm wide along c, the best of three directions at right angles, would have 88.1 μΩ cm, if its walls scatter every electron diffusely. Wires in other directions may differ: in our two tests on cubic metals, they gave up to 7% more in NiAl, and about twice as much in ReO₃.", "By Drude's formula, the resistivity is scaled from the plasma energy on the Fermi surface's mesh to the converged one. The mean free path isn't scaled, and its change with the mesh isn't given. With an eighth of the points on the mesh for the Fermi surface, the resistivity comes out within 1%, and the wire's differs by under 1%. The density of states on the mesh for the Fermi surface is 7% above the converged one, so λ is probably about as much too high. The figure that is given for the states at the Fermi level is the converged one, and not the mesh's. The phonons' own mesh wasn't refined.", "The Fermi level lies on a narrow peak, where the density of states is 38% above its mean over about 0.2 eV either way. The smeared phonons don't feel that peak, and scattering would wash it out, so λ may be too high. Spin fluctuations are left out, and if they are strong here they would add to the resistivity.", "The remaining notes are on the crystal's structure and ground state.", "The magnetic order is undecided, since the lowest states are too close to rank with confidence. DFT often gives a metal weak moments that the real one lacks, so this one's may not be real."]}, "run_times": {"this_property": ["r²SCAN single point (21 atoms, 63 k-points): 28 s on 4 vCPUs (Intel Xeon).", "r²SCAN single point (21 atoms, 432 k-points): 17 s on 16 vCPUs (AMD EPYC).", "r²SCAN relaxation (21 atoms, 192 k-points, 3 steps): 15 s on 16 vCPUs (AMD EPYC).", "r²SCAN DFPT electron–phonon coupling with its ground state, Boltzmann resistivity and Eliashberg equations (21 atoms, 432 k-points, 16-point q-mesh, 5,488-point fine k- and q-mesh): 91 min on 60 vCPUs (Intel Xeon).", "Together these used 91 vCPU-hours."]}}